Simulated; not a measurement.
{"formula": "CsPb2Br5", "space_group": "I4/mcm", "property": "the band gap in LAK, TASK, mTASK or HLE17, semilocal stand-ins for a hybrid", "method": {"name": "a meta-GGA made for gaps, starting from the crystal as relaxed in r²SCAN+rVV10", "program": "VASP 6.6.1", "settings": {"functional": "mTASK"}, "run_in": "mTASK", "in_general": "Each meta-GGA is self-consistent on the ground state's structure and magnetic order, without spin–orbit coupling. Against measured gaps, our mean signed errors for s–p semiconductors and for insulators over 4.5 eV were: TASK +0.1 and −0.5 eV, mTASK +0.4 and +0.5, LAK −0.2 and −2.4, HLE17 −0.3 and −1.7, and r²SCAN −0.6 and −2.5. All were low for oxides with empty d shells, and TASK averaged −0.7 in oxides and fluorides. VASP gives the levels, and our own scripts find the band edges. Any check in GPAW calls Libxc through a wrapper of our own for LAK and HLE17, and makes some of its PAW files afresh.", "caveats": ["With Tl, Pb or Bi, mTASK's gaps lay 1.0 eV over the measured ones on average in our six tests, partly for want of spin–orbit coupling."]}, "notes": ["With Tl, Pb or Bi, mTASK's gaps lay 1.0 eV over the measured ones on average in our six tests, partly for want of spin–orbit coupling."], "structure": {"cell": {"a": 8.452, "c": 14.983}, "sites": [["Cs", "4a", 0, 0, 0.25], ["Pb", "8h", 0.1653, 0.6653, 0], ["Br", "4c", 0, 0, 0], ["Br", "16l", 0.1527, 0.6527, 0.3691]], "relaxed_in": "r²SCAN+rVV10", "starting_structure": "a calculated one from the Materials Project"}, "values": {"band_gap_in_mTASK_in_eV": 4.71, "excess_of_the_least_direct_gap_over_the_band_gap_in_mTASK_in_eV": 0.22}, "notes_on_the_results": {"notes": ["Band gap in mTASK, by VASP, on the structure that r²SCAN+rVV10 gave: 4.71 eV, indirect, from a point near k = (0.5, 0, 0) to the zone-boundary point k = (0, 0, 1). The least direct gap is 4.94 eV, at a point near k = (0.07, 0.07, 1). Here k is in the reciprocal axes of the conventional cell.", "Band gap in r²SCAN+rVV10 itself, by our DFT code in the ground state: 3.40 eV, indirect, from a point near k = (0.53, 0, 0.02) to the zone-boundary point k = (0, 0, 1)."]}, "run_times": {"this_calculation": ["VASP, mTASK ground state and band-edge search (16 atoms, 16 k-points): 13 min on 16 vCPUs (AMD EPYC)."]}}